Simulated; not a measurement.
{"material": "A free film of polar orthorhombic (Pca2₁) ZrO2 with (011) faces, 8 layers of cations thick, at its crystal's own lattice, with 1 × (O replaced by N on the polarisation's positive face and O replaced by F on its negative one) in the cell", "series": ["A free film of polar orthorhombic (Pca2₁) ZrO2 with (011) faces, 8 layers of cations thick, at its crystal's own lattice. What changes is what cancels the polarisation's bound charge.", "A free film of a compound in the phase polar orthorhombic (Pca2₁) with (011) faces, 8 layers of cations thick, at its crystal's own lattice, with 1 × (O replaced by N on the polarisation's positive face and O replaced by F on its negative one) in the cell. What changes is the compound."], "method": "Plane-wave PAW DFT in VASP 6.6.1, with static nuclei and a 600 eV cutoff, on a neutral periodic film of Zr16O30FN with 14 Å of vacuum and a dipole correction. It was cut from the crystal's r²SCAN+rVV10 structure (indexed on a cell of 5.273, 5.062 and 5.085 Å at 90.0°, 90.0° and 90.0°), with a face of 5.273 × 7.175 Å at 90.0°. Energies are on a 2×1 k-mesh that is shifted off Γ. Levels are on a 2×2 one with Γ, which can miss a band's edge, and so are HSE06's energies, as differences from r²SCAN+rVV10's. One-shot HSE06 is HSE06's energy and levels on r²SCAN+rVV10's orbitals, without self-consistency. There is no vibrational energy, substrate or electrode. The learned potential PET-MAD, with an electrostatic term of ours, relaxed 798 arrangements of a face on 1 cut of the crystal, with the inside held, and then 45 whole films. It also relaxed 1 start made from the forms that like films take at another thickness or strain, in a smaller cell or in a like compound. This film comes from such a start. With steps from PET-MAD, r²SCAN+rVV10 relaxed 5 structures, and this is the lowest that keeps the phase. The others ended +0.07, +0.08, +0.08 and +0.12 eV from it. No larger cell was searched, and no other phase unless this film or a like one fell into it. Every atom was free, with no symmetry. The other functionals' values are single points on that structure and on its crystal's. By our own marks, a film keeps its phase if at most a twentieth of its middle layers' bonds break, as few are new, and as vectors they lie within 0.35 Å of the crystal's on average. A bond that moves by over 1.2 Å counts as broken.", "known_errors": ["We have no measured energy for this sort of ending.", "The crystals' ionisation energies in HSE06, one-shot or self-consistent, against 9 from photoemission on oxides and GaN: 7% off on average (our mark is 10%), and 3 are too large in size; the changes between them are 71% off (mark 50%), and 24 of 27 go the right way. This missed our marks.", "A search with twice the effort, from another seed, found a lower form, by over 0.02 J/m², in 3 of 34 films with an ending or moved ions that keep their phase. The largest gain was 0.09 J/m², or 8% of their mean surface energy.", "The records give the forms so found, but a film with no such start may have missed as much.", "In PBEsol, Quantum ESPRESSO's energies for each area differ from VASP's by 1.1% on average, in 82 of our bare films.", "On average over the 319 of our bare ZrO2 films that had both, one-shot HSE06 differs from self-consistent HSE06 by 0.2% in the energy for each area, +0.05 eV (+0.6%) in the ionisation energy and +0.12 eV (+2.4%) in the gap."], "doubts": ["Some of these results are doubtful; see the notes after them."], "thickness_at_the_crystal's_density_nm": 1.43, "r²SCAN+rVV10_phase": "Of the 81 bonds that its middle has as cut, it has broken 0, and it has made 1 new. As vectors they lie 0.11 Å from the crystal's. The coordination there is 6.7. So it keeps its phase.", "energies": {"about": "The film's energy over that of its crystal and the gases, for the area of its two faces, so it's their mean. The cell takes up 1 HF and 1 NH3 and gives off 2 H2O, as free molecules at 0 K.", "surface_energy_J_per_m2": {"r²SCAN+rVV10": 1.937, "r²SCAN": 1.7, "PBEsol": 1.58, "LDA": 1.819, "one-shot HSE06": 1.575, "HSE06": 1.573, "spread_as_percent_of_the_main_value": 19}, "the_compound's_usual_phase": "monoclinic (P2₁/c)", "the_film's_energy_over_that_phase's_crystal_and_the_gases_meV_per_cation": {"r²SCAN+rVV10": 606.7, "r²SCAN": 551.8, "PBEsol": 518.8, "LDA": 577.0, "one-shot HSE06": 527.2, "HSE06": 527.0}, "its_own_crystal's_part_of_that_meV_per_cation": {"r²SCAN+rVV10": 34.8, "r²SCAN": 50.0, "PBEsol": 52.3, "LDA": 40.1, "one-shot HSE06": 62.4, "HSE06": 62.7}, "energy_of_the_change_from_the_bare_film_eV": {"for": "each pair of charges", "r²SCAN+rVV10": 0.002, "r²SCAN": 0.047, "PBEsol": 0.034, "LDA": 0.08, "one-shot HSE06": 0.035, "HSE06": 0.036, "methods_agree_on_the_sign": "too close to tell"}}, "r²SCAN+rVV10_stress": {"about": "The film's stress beyond its crystal's, as the mean of its two faces. It's positive where a face would shrink, and x is along the cell's first axis.", "surface_stress_N_per_m": {"xx": -0.32, "yy": 4.0, "xy": -0.17}}, "r²SCAN+rVV10_polarisation": {"the_crystal's_bound_charge_by_formal_charges": "0.91 e on each face of the cell (39 μC/cm²), positive on the bottom", "opposite_charge_of_the_moved_ions_e": 1, "cations'_mean_shift_against_the_anions_along_x_y_and_the_normal_A": {"in_the_crystal": [0.0, 0.205, -0.204], "in_the_film's_middle": [0.005, 0.212, -0.208]}, "about_that_shift": "The film's is the crystal's, plus the mean change in each middle cation's offset from the centre of the 8 anions that are its nearest in the unstrained crystal.", "that_shift_in_the_middle_along_the_crystal's_as_percent_of_it": 103}, "levels_eV": {"the_top's_vacuum_over_the_bottom's": {"r²SCAN+rVV10": 0.2, "r²SCAN": 0.21, "PBEsol": 0.21, "LDA": 0.21, "HSE06": 0.17}, "about_the_edges": "Against the vacuum beside each face. The film's own edges are its last filled and first empty levels, wherever in the film they lie. The crystal's edges are those of the bulk, placed by the mean potential at the middle layers' cations, so they leave out surface states and confinement.", "the_film's_own_edges": {"r²SCAN+rVV10": {"top": {"ionisation_energy": 6.07, "electron_affinity": 2.32}, "bottom": {"ionisation_energy": 5.87, "electron_affinity": 2.12}, "gap": 3.75}, "one-shot HSE06": {"top": {"ionisation_energy": 6.77, "electron_affinity": 1.9}, "bottom": {"ionisation_energy": 6.57, "electron_affinity": 1.7}, "gap": 4.87}, "HSE06": {"top": {"ionisation_energy": 6.65, "electron_affinity": 1.88}, "bottom": {"ionisation_energy": 6.49, "electron_affinity": 1.72}, "gap": 4.77}}, "the_crystal's_edges": {"r²SCAN+rVV10": {"top": {"ionisation_energy": 6.5, "electron_affinity": 2.12}, "bottom": {"ionisation_energy": 6.3, "electron_affinity": 1.92}, "gap": 4.38}, "one-shot HSE06": {"top": {"ionisation_energy": 7.25, "electron_affinity": 1.64}, "bottom": {"ionisation_energy": 7.05, "electron_affinity": 1.44}, "gap": 5.61}, "HSE06": {"top": {"ionisation_energy": 7.17, "electron_affinity": 1.67}, "bottom": {"ionisation_energy": 7.0, "electron_affinity": 1.5}, "gap": 5.5}}, "change_in_the_crystal's_ionisation_energy_from_the_bare_film_as_the_faces'_mean": {"r²SCAN+rVV10": 0.21, "one-shot HSE06": 0.21, "HSE06": 0.2, "methods_agree_on_the_sign": "yes"}}, "r²SCAN+rVV10_structure": {"about": "Coordinations are Hoppe's effective ones, with their weighted bond lengths. An anion's charge is Bader's, with its hydrogens'. A face's anions are those down to 1.2 Å under its outer layer of cations.", "space_group_within_0.05_A": "P1", "its_cut_leaves_two_like_faces": false, "the_crystal": {"coordination": 6.8, "bond_A": 2.148, "bader_charge_e": 2.68, "anions": ["4 O on 3 cations at 2.12 Å, -1.33 e", "4 O on 4 cations at 2.19 Å, -1.35 e"]}, "layers_of_cations_from_the_top": {"coordination": [5.2, 6.8, 6.6, 6.7, 6.7, 6.7, 6.6, 5.2], "bond_A": [2.088, 2.15, 2.145, 2.147, 2.146, 2.155, 2.164, 2.092], "bader_charge_e": [2.63, 2.7, 2.68, 2.68, 2.67, 2.66, 2.62, 2.54]}, "spacings_between_them_A": [1.619, 1.881, 1.752, 1.845, 1.728, 2.024, 1.282], "their_changes_from_the_crystal's_percent": [-9.7, 4.9, -2.3, 2.9, -3.7, 12.9, -28.5], "each_face's_anions_and_any_foreign_ones_inside": {"top": ["1 F on 2 cations at 2.21 Å, -0.79 e", "1 O on 2 cations at 2.03 Å, -1.27 e", "3 O on 3 cations at 2.13 Å, -1.32 e"], "bottom": ["1 O on 2 cations at 2.01 Å, -1.28 e", "3 O on 3 cations at 2.14 Å, -1.32 e"], "inside": ["1 N on 4 cations at 2.15 Å, -1.62 e"]}, "cell_A": [[5.273, 0.0, 0.0], [0.0, 7.175, 0.0], [0.0, 0.0, 27.4]], "fractional_positions": {"O": "0.4270 0.9774 0.7437; 0.2692 0.5007 0.7265; 0.7372 0.4608 0.7172; 0.1306 0.2109 0.6774; 0.2248 0.7526 0.6604; 0.6383 0.1466 0.6583; 0.7232 0.7201 0.6498; 0.3599 0.4655 0.6137; 0.8620 0.4007 0.5962; 0.2649 0.0045 0.5947; 0.7646 0.9661 0.5833; 0.1272 0.7181 0.5476; 0.2295 0.2566 0.5289; 0.6280 0.6460 0.5288; 0.7318 0.2200 0.5188; 0.3690 0.9661 0.4830; 0.2693 0.5099 0.4631; 0.8709 0.8947 0.4629; 0.7643 0.4728 0.4539; 0.1299 0.2221 0.4181; 0.6246 0.1421 0.3986; 0.2377 0.7558 0.3961; 0.7333 0.7201 0.3855; 0.8426 0.3869 0.3407; 0.3037 0.4785 0.3352; 0.7563 0.9766 0.3193; 0.6953 0.6367 0.2738; 0.1859 0.7407 0.2648; 0.2616 0.2507 0.2567; 0.7794 0.2389 0.2563", "F": "0.8806 0.8769 0.7224", "Zr": "0.4573 0.2374 0.7169; 0.5095 0.7222 0.7144; 0.0113 0.4919 0.6636; 0.9665 0.9737 0.6494; 0.4627 0.7394 0.5899; 0.5269 0.2334 0.5859; 0.0284 0.9970 0.5248; 0.9663 0.4794 0.5230; 0.4698 0.2432 0.4594; 0.5310 0.7341 0.4538; 0.0283 0.5040 0.3986; 0.9653 0.9885 0.3884; 0.4690 0.7532 0.3241; 0.5246 0.2332 0.3152; 0.0047 0.4745 0.2766; 0.0423 0.0135 0.2691", "N": "0.2532 0.0166 0.3296"}}, "notes_on_the_results": {"doubts": ["The bare film that its change counts from is only metastable, 0.37 J/m² over one that has left the phase, in r²SCAN+rVV10."]}, "run_times": ["a crystal's r²SCAN+rVV10 relaxation in VASP, with steps from PET-MAD, 2 runs (12 atoms): 274 to 1,361 s each on 16 vCPUs (AMD EPYC).", "a search of the faces with the learned potential PET-MAD, 5 runs (48 atoms): 271 to 657 s each on 16 vCPUs (AMD EPYC).", "a film's r²SCAN+rVV10 relaxation in VASP, with steps from PET-MAD, 11 runs (48 atoms): 469 to 2,291 s each on 16 vCPUs (AMD EPYC, Intel Xeon).", "relaxations with the learned potential PET-MAD, 3 runs (48 atoms): 26 to 53 s each on 8 vCPUs (Intel Xeon).", "a film's single points in VASP, in r²SCAN+rVV10, r²SCAN, PBEsol and the LDA, with Bader's charges by critic2, 2 runs (48 atoms): 569 to 622 s each on 16 vCPUs (Intel Xeon).", "a film's one-shot HSE06 single point in VASP, after one in r²SCAN+rVV10, 2 runs (48 atoms): 656 to 748 s each on 16 vCPUs (AMD EPYC, Intel Xeon).", "a film's HSE06 single point in VASP, after one in r²SCAN+rVV10, 2 runs (48 atoms): 4,592 to 6,086 s each on 32 vCPUs (AMD EPYC, Intel Xeon).", "a crystal's single points in VASP, in r²SCAN+rVV10, r²SCAN, PBEsol and the LDA, with Bader's charges by critic2 (12 atoms): 174 s on 8 vCPUs (AMD EPYC).", "a crystal's one-shot HSE06 single point in VASP, after one in r²SCAN+rVV10, 3 runs (12 atoms): 171 to 197 s each on 8 vCPUs (AMD EPYC).", "a crystal's HSE06 single point in VASP, after one in r²SCAN+rVV10, 3 runs (12 atoms): 850 to 1,197 s each on 32 vCPUs (AMD EPYC).", "a crystal's single points in VASP, in r²SCAN+rVV10, r²SCAN, PBEsol and the LDA, with Bader's charges by critic2, 2 runs (12 atoms): 179 to 240 s each on 16 vCPUs (AMD EPYC).", "a molecule's r²SCAN+rVV10 relaxation in VASP, and its single points in the other functionals, 3 runs (2 to 4 atoms): 344 to 496 s each on 16 vCPUs (AMD EPYC, Intel Xeon)."]}